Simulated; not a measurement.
{"formula": "NH4In(HPO3)2", "space_group": "P6_3mc", "property": "Seebeck coefficient against doping and temperature", "of": {"carriers": "holes"}, "method": {"name": "Boltzmann equation at a constant relaxation time, on HSE06's bands with spin–orbit coupling, as our own script fitted them to its levels and r²SCAN's", "program": "The DFT code and BoltzTraP2 26.3.1", "known_error": "In our only tests with gaps over 1 eV in r²SCAN, on three oxides and TiCoSb, whose gaps reach 2.2 eV, it fell short of all 14 measured coefficients, typically by a third. Our checks add no k-points between the lines that a note describes, so a value can occasionally be off by several times what they show, above all where many bands cross near an edge, as in a supercell."}, "notes": ["Each mass is that of one parabolic band with as many holes and the same conductivity or Seebeck coefficient.", "While one sign of carrier conducts, the coefficient depends on how the relaxation time changes with energy, and not on its length. The second set of values has scattering in proportion to the density of states, which in doped crystals missed measurements by more, nearly always falling short, and sometimes had the wrong sign.", "The highest power factor is sought among the dopings of 10¹⁷ to 10²¹ per cm³ that give the coefficient the carriers' own sign, and leave the Fermi level within 0.5 eV of the gap.", "Doping only moves the Fermi level in the static crystal's bands, which is crude at 10²¹ per cm³. Phonon drag and polarons are left out, and whether the crystal can be so doped or so heated isn't calculated.", "The remaining notes are on the crystal's structure and ground state.", "The gap in r²SCAN+rVV10 is typically 20 to 30% too narrow, by our tests."], "caution": "Some of these results are doubtful; see the notes after them.", "values": {"net_doping_per_cm3": [1e+18, 1e+19, 1e+20, 1e+21], "seebeck_coefficient_microvolt_per_K": {"300 K": [642, 444, 245, 63], "600 K": [699, 501, 302, 108], "900 K": [731, 533, 334, 137]}, "seebeck_coefficient_with_scattering_by_density_of_states_microvolt_per_K": {"300 K": [634, 436, 237, 49], "600 K": [683, 484, 285, 86], "900 K": [709, 511, 312, 110]}, "seebeck_coefficient_by_axis_microvolt_per_K": {"a": {"300 K": [642, 444, 245, 63], "600 K": [699, 501, 302, 108], "900 K": [731, 533, 334, 137]}, "c": {"300 K": [null, null, null, null], "600 K": [null, null, null, null], "900 K": [null, null, null, null]}}, "conductivity_over_relaxation_time_1e18_per_ohm_m_s": {"300 K": [0.012, 0.12, 1.2, 11], "600 K": [0.011, 0.11, 1.1, 9.4], "900 K": [0.0092, 0.092, 0.9, 7.9]}, "conductivity_over_relaxation_time_by_axis_1e18_per_ohm_m_s": {"a": {"300 K": [0.018, 0.18, 1.8, 16], "600 K": [0.016, 0.16, 1.6, 14], "900 K": [0.014, 0.14, 1.4, 12]}, "c": {"300 K": [null, null, null, null], "600 K": [null, null, null, null], "900 K": [null, null, null, null]}}, "fermi_level_below_the_valence_band_top_eV": {"300 K": [-0.14, -0.08, -0.02, 0.1], "600 K": [-0.32, -0.2, -0.08, 0.09], "900 K": [-0.52, -0.34, -0.16, 0.05]}, "conductivity_mass_in_electron_masses": {"300 K": [2.3, 2.3, 2.3, 2.7], "600 K": [2.6, 2.6, 2.6, 3.0], "900 K": [3.1, 3.1, 3.1, 3.6]}, "seebeck_mass_in_electron_masses": {"300 K": [3.2, 3.1, 3.0, 2.2], "600 K": [2.5, 2.5, 2.4, 2.0], "900 K": [2.1, 2.1, 2.1, 1.8]}, "highest_power_factor_over_relaxation_time_1e10_W_per_m_K2_s": {"300 K": 8.3, "600 K": 14, "900 K": 16}, "doping_at_that_power_factor_per_cm3": {"300 K": 2e+20, "600 K": 4e+20, "900 K": 6e+20}, "seebeck_coefficient_at_that_power_factor_microvolt_per_K": {"300 K": 173, "600 K": 181, "900 K": 186}, "gap_of_these_bands_eV": 6.13}, "structure": {"cell": {"a": 5.456, "c": 13.004}, "sites": [["N", "2b", "1/3", "2/3", 0], ["H", "2a", 0, 0, 0.2439], ["H", "2b", "1/3", "2/3", 0.4384], ["H", "2b", "1/3", "2/3", 0.9214], ["H", "6c", 0.4354, 0.5646, 0.0266], ["In", "2b", "1/3", "2/3", 0.7013], ["P", "2a", 0, 0, 0.1364], ["P", "2b", "1/3", "2/3", 0.3307], ["O", "6c", 0.1542, 0.8458, 0.5996], ["O", "6c", 0.4886, 0.5114, 0.2998]], "relaxed_in": "r²SCAN+rVV10", "starting_structure": "a measured one from the Crystallography Open Database"}, "ground_state": {"method": "r²SCAN+rVV10", "program": "dft", "energy_above_hull_meV_per_atom": 12, "magnetic_order": "none"}, "notes_on_the_results": {"notes": ["The bands are r²SCAN's, corrected by a fit to HSE06's own levels at 33 k-points. Near the edges the fit misses a point that is left out of it by about 2 meV, on average.", "The bands have a gap of 6.13 eV, against a gap of 4.97 eV in r²SCAN with spin–orbit coupling.", "The sums count the calculated bands' states within 1.2 eV of the band edges, with BoltzTraP2's limit on the Fermi function's argument (fd._FD_XMAX) set to 60. For the second set, our script finds the mean squared velocity at each energy in bins of 0.005 meV, on up to eight randomly shifted k-meshes.", "BoltzTraP2 interpolated the bands from 84 k-points that symmetry leaves distinct, and misses further points near the edges by about 1 meV. The crystal's lattice planes lie up to 13.0 Å apart, so each k-point near a band edge was put on a line of 12 across the zone, at right angles to those planes. As a check, the sums were repeated with lines of half as many, and with a Fourier series that is smoother from one line to the next, each time with other random shifts. That changes the given tables of Seebeck coefficients and conductivities by 5% or less, with a coefficient's size taken as at least 86 μV/K and at most 500. Any that it changes by over 5%, or doesn't give, is null, as is an axis's coefficient wherever its conductivity is. So is any mass or power factor that rests on one, or itself changes by over 10%, or whose best doping isn't settled. The values along an axis are null wherever it conducts under 2% as well as the best, since the fit's errors of a few meV can exceed the bands' own dispersion along it.", "The values without an axis are for grains of all orientations side by side. It can conduct under 5% as well along c as it does at best, so the coefficient there is of little use."]}, "run_times": {"this_property": ["r²SCAN single point, 2 runs (32 atoms): 17 s (50 k-points) and 24 s (147 k-points) on 4 vCPUs (AMD EPYC).", "r²SCAN single point with band energies (32 atoms, 50 k-points, bands at 36 k-points): 13 s on 16 vCPUs (AMD EPYC).", "r²SCAN single point with band energies (32 atoms, 50 k-points, bands at 3 k-points): 16 s on 4 vCPUs (AMD EPYC).", "r²SCAN+SOC single point with band energies, 3 runs (32 atoms, 50 k-points): from 42 s (bands at 6 k-points) to 75 s (bands at 33 k-points) on 16 vCPUs (Intel Xeon), summing to 2.7 min.", "Gaussian-process model of a hybrid's correction to the bands, 3 runs: 1 to 3 s each on 4 vCPUs (Intel Xeon), summing to 5 s.", "HSE06+SOC single point with band energies, 3 runs (32 atoms, 18 k-points, bands at 9 k-points, light settings): 1.9 to 5.1 min each on 32 vCPUs, summing to 10 min.", "r²SCAN+SOC single point with band energies (32 atoms, 50 k-points, bands at 61 k-points): 3.1 min on 16 vCPUs (Intel Xeon).", "BoltzTraP2, band interpolation and Boltzmann transport, 3 runs (32 atoms, 24 bands): from 78 s (48 irreducible k-points) to 86 s (84 irreducible k-points) on 4 vCPUs (Intel Xeon), summing to 4.1 min.", "Together these used 7.3 vCPU-hours."]}}